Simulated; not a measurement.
{"formula": "Na2NpI6", "space_group": "R-3", "property": "relaxed structure and formation energy", "method": {"name": "r²SCAN+rVV10", "program": "dft", "known_error": "On compounds of Pa to Cm in our tests, with or without rVV10, it missed over 50 measured formation enthalpies by 0.07 to 0.08 eV per atom and 147 volumes by 2.2% on average. Its competing phases and elements may have used any of our builds."}, "notes": ["A learned potential took the relaxation's first steps, and DFT finished it. No distortion of lower symmetry was looked for, except any that an order of spins or orbitals brings, so the crystal may be unstable against one.", "The values with spin–orbit coupling rest on a further run, with no atom moved and the spins started along c. All the others leave it out. With Pa to Cm we haven't tested the coupling's effect on the formation energy against measurement, and it can differ much between functionals and between programs.", "In our tests the cohesive energies of Th to Cm missed by up to 1 eV per atom.", "The formation energy is relative to bcc Na, α-Np and solid I₂.", "A partly filled 5f shell has several states in r²SCAN, and a calculation can end in one that is up to 0.1 eV per atom above the lowest, with another gap and another ranking of the magnetic orders.", "The moments on neptunium are the spins alone, without the orbital moment, which opposes the spin and is usually as large or larger. The real moments on neptunium, and their order, may be quite different, or they may vanish.", "Neptunium has no stable isotope, so this crystal is radioactive.", "Its gap is called direct or indirect in the zone of the magnetic cell, which is twice as large as the crystal's primitive cell and folds its bands. r²SCAN puts the filled 5f levels of neptunium too high and the empty ones too low, so the real gap may be much wider than r²SCAN's, as it was by 1.5 to 2 eV in our tests of three dioxides.", "With spin–orbit coupling a gap in r²SCAN+rVV10 is usually too narrow, so it needn't be nearer the real one than the gap without.", "r²SCAN+rVV10 can choose the wrong magnetic order, or give one to a crystal that really has none."], "caution": "Some of these results are doubtful; see the notes after them.", "values": {"formation_energy_eV_per_atom": -1.293, "energy_above_hull_meV_per_atom": 0, "cohesive_energy_eV_per_atom": 3.06, "band_gap_eV": 1.43, "gap_is_direct": false, "least_direct_gap_eV": 1.49, "density_g_per_cm3": 4.9, "volume_Å3_per_atom": 39.33, "magnetic_order": "antiferromagnetic", "kind_of_order_is_decided_in_this_method": true, "net_moment_μB_per_formula_unit": 0.0, "formation_energy_with_spin_orbit_eV_per_atom": -1.279, "band_gap_with_spin_orbit_eV": 1.31, "dimensions_of_bonding": 2, "is_polar": false, "nearest_neighbours_Å": {"Np–I": 3.01, "Na–I": 3.17}, "neighbours": {"Na": "6 I (3 at 3.17 and 3 at 3.18 Å) [NaI₆ octahedron, angles 85 to 94°]", "Np": "6 I at 3.01 Å [NpI₆ octahedron]", "I": "1 Np at 3.01 Å and 2 Na at 3.17 and 3.18 Å"}, "lowest_mixture_of_other_formulas": [{"formula": "NaI", "space_group": "Fm-3m", "share_of_atoms": 0.444, "formation_energy_eV_per_atom": -1.472, "structure_is_from": "the Materials Project"}, {"formula": "NpI3", "space_group": "Cmcm", "share_of_atoms": 0.444, "formation_energy_eV_per_atom": -1.425, "structure_is_from": "the Materials Project"}, {"formula": "I2", "share_of_atoms": 0.111}], "energy_above_that_mixture_meV_per_atom": -5}, "structure": {"cell": {"a": 7.695, "c": 20.71}, "sites": [["Na", "6c", 0, 0, 0.3305], ["Np", "3a", 0, 0, 0], ["I", "18f", -0.0064, 0.3128, 0.9146]], "relaxed_in": "r²SCAN+rVV10", "before_relaxation": {"source": "a calculated one, made by putting other elements into a structure from the Materials Project or the Crystallography Open Database and relaxing it with the learned potential PET-OMat", "space_group": "R-3", "cell": {"a": 7.971, "c": 22.089}, "sites": [["Na", "6c", 0, 0, 0.3338], ["Np", "3a", 0, 0, 0], ["I", "18f", 0.0009, 0.3094, 0.9209]]}}, "notes_on_the_results": {"notes": ["The hull is built from a list of measured and predicted phases of these elements, in the same method. Most of those were relaxed by a learned potential and then loosely by DFT, which in a few left the potential's cell as it was. Where a further search of such a phase's structure and magnetic order ended lower and lowers the hull, that result counts.", "Through its 6 I, Na shares edges with 3 Na and 3 Np. Through its 6 I, Np shares edges with 6 Na.", "The strongest bonds, judged by their lengths, form layers, and the shortest contact between those is I–I at 4.21 Å.", "Another structure of this formula, one built by analogy with a form of Na₂UI₆, in space group P1, lies 23 meV per atom above the crystal.", "The spins lie 7.7 Å or more apart and hardly couple, so they would be paramagnetic at all but the lowest temperatures.", "Its band edges weren't searched for again with spin–orbit coupling, so its gap with that may be too wide."]}, "run_times": {"relaxation_and_ground_state": ["r²SCAN+rVV10 single point, 4 runs (spin-polarised): from 24 s (9 atoms, 3×3×3 k-mesh, light settings) to 2.5 min (9 atoms, 25 k-points) on 4 vCPUs, summing to 4.2 min.", "r²SCAN+rVV10 single point, 2 runs (18 atoms, 16 k-points, spin-polarised, light settings): 48 to 63 s each on 16 vCPUs (Intel Xeon).", "r²SCAN+rVV10 relaxation, 5 runs (spin-polarised): from 79 s (9 atoms, 3×3×3 k-mesh, 2 steps) to 6.6 min (18 atoms, 64 k-points, 2 steps) on 16 vCPUs (Intel Xeon), summing to 16 min.", "r²SCAN+rVV10 single point with band energies, 3 runs (18 atoms, spin-polarised): from 1.7 min (8 k-points, bands at 13 k-points) to 4.5 min (64 k-points, bands at 82 k-points) on 16 vCPUs (Intel Xeon), summing to 9.4 min.", "r²SCAN+rVV10+SOC single point with band energies (18 atoms, 8 k-points, bands at 13 k-points): 6.1 min on 16 vCPUs (AMD EPYC).", "Together these used 9.1 vCPU-hours."]}}